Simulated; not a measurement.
{"formula": "VMoRh6", "space_group": "P-6m2", "property": "optical response and colour of a metal", "method": {"name": "r²SCAN", "program": "dft", "known_error": "In our tests on 21 metals, its reflectance near 633 nm missed the measured one by 4 percentage points in the median, but by 19 to 28 in copper, TiN and AuAl₂, and in an earlier test by 38 in VN."}, "notes": ["The spectrum is that of independent particles, without local fields or spin–orbit coupling. The free electrons' damping isn't calculated, but taken as 0.1 eV. The transitions between bands are smeared by 0.1 eV, and their lifetimes, which would smooth peaks and dips, are left out.", "A reflectance is a flat surface's at normal incidence, and the colour is that of its mirror reflection in daylight. They and ε are means over polarisations. The film is free-standing and has that mean ε, and the sunlight is AM1.5G. The sphere is far smaller than the wavelength, and a value for a range is a mean over photon energy.", "The lowest plasmon is taken as the first energy at which ε₁ rises through zero with an ε₂ under 2, or under 5 if that zero is sharp. The strongest peak of energy loss can lie far higher. Over 8 eV ε₁ often grazes zero, so the plasmon can be many eV wide, and another zero could have counted. Its energy hasn't been tested against measurement."], "structure": {"cell": {"a": 5.425, "c": 4.306}, "sites": [["V", "1a", 0, 0, 0], ["Mo", "1d", "1/3", "2/3", 0.5], ["Rh", "3j", 0.5001, 0.4999, 0], ["Rh", "3k", 0.8342, 0.1658, 0.5]], "relaxed_in": "r²SCAN", "starting_structure": "a calculated one from the Open Quantum Materials Database"}, "values": {"unscreened_plasma_energy_of_free_electrons_eV": 4.77, "polarisation_of_plasmon_and_onset": "none, as they are those of the mean ε", "lowest_plasmon_eV": 9.91, "interband_onset_eV": null, "reflectance_percent": {"450 nm": 74, "550 nm": 73, "633 nm": 69, "650 nm": 68}, "permittivity_at_633_nm": {"ε1": 7.2, "ε2": 64}, "interband_ε2": {"0.5 eV": 63, "0.75 eV": 56, "1 eV": 43, "1.25 eV": 45, "1.5 eV": 62, "2 eV": 64, "3 eV": 29, "5 eV": 7.7}, "colour_CIELAB": {"L*": 88, "a*": -1, "b*": -2, "C*": 2}, "sunlight_absorbed_by_an_opaque_piece_percent": 31, "daylight_through_a_10_nm_film_percent": 5, "width_of_hyperbolic_range_eV": 0.0, "absorption_of_a_small_sphere_in_water_um2_per_um3": {"400 to 700 nm": 5.1, "700 to 1350 nm": 2.1}, "mean_interband_ε2_from_800_to_2500_nm": 52}, "ground_state": {"method": "r²SCAN", "program": "dft", "energy_above_hull_meV_per_atom": 0, "magnetic_order": "none"}, "notes_on_the_results": {"notes": ["The free electrons' plasma energy is 4.77 eV (4.7 across c and 4.9 along c). The mean ε₁ first rises through zero at 0.78 eV, but with an ε₂ of 59 that is too damped to count as a plasmon. The lowest zero that is sharp, or has little loss, is the plasmon at 9.91 eV.", "Up to 8 eV, the mean ε₂ of the transitions between bands has a local peak of 65 at 2.0 eV. It is already over 1 at 0.3 eV, the lowest energy that is looked at, so no onset is given. A clear window, in which it stays under 1 just above the plasmon, is looked for only where the plasmon lies under 5 eV.", "At 633 nm, by axis, ε is 13 + 58i across c and −5.4 + 76i along c. Depending on the polarisation, it reflects 67% across c and 73% along c, a contrast of 7 points by the unrounded values.", "The absorption of a small sphere of it in water has no strong, clear peak between 0.5 and 5 eV, but rises to 44 μm² per μm³ by 5 eV. The sphere's plasmon needs ε₁ near −3.5 and a small ε₂.", "From 1.91 eV to 2.14 eV, ε₁ is negative for one polarisation and positive for another, and that is the widest of several such stretches. But to count as hyperbolic it has to be larger in size than ε₂ in both, and no such range is 0.05 eV wide. Within that stretch it comes nearest at 2.05 eV, where ε is 11 + 63i across c and −12 + 69i along c."]}, "run_times": {"this_property": ["r²SCAN single point with independent-particle optics (8 atoms, 640 k-points, 141 bands, k·p interpolation between the k-points): 89 s on 4 vCPUs (AMD EPYC)."]}}